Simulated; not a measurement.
{"property": "adsorption energy", "adsorbate": "tBuNH2", "adsorbate_name": "tert-butylamine", "adsorbate_formula": "C4H11N", "surface": "bare anatase TiO₂(101)", "series": ["Adsorption of ammonia and the primary amines, RNH2, on bare anatase TiO₂(101), changing the group R", "Adsorption of tBuNH2 on bare oxides, changing the oxide"], "definition": "The energy of the slab with one adsorbate, less those of the relaxed clean slab and the free adsorbate, so that a negative one means binding. It has no zero-point, thermal or spin–orbit term.", "method": "Plane-wave PAW DFT, with a dipole correction and Gaussian smearing of 0.01 eV, extrapolated to none. r²SCAN+rVV10 relaxed the slabs at a cutoff of 570 eV with the Γ point. rev-vdW-DF2, RPBE-D3, HSE06-D3 and ωB97M-V are self-consistent single points on those structures, at 510 eV (570 for ωB97M-V). D3 is the dftd3 library's, with zero damping for RPBE and Becke–Johnson damping for HSE06. The free adsorbate is in a box, at Γ, relaxed from a conformer that the learned potential OrbMol chose. The DFT code's cutoffs are the middle of a smooth edge, and its single points have its search for lower electronic states. The slab's runs have no spin, and that with the adsorbate was tested for a magnetic state.", "slab": "The slab was cut from the bulk crystal, with 4 corrugated layers, of which the lowest is held. Its back is bare and relaxed. Its cell has 96 O and 48 Ti, and one adsorbate on one side, which is 0.86 per nm².", "search": "The learned potential PET-MAD with D3 and another learned potential proposed poses from 240 starts and 48 further moves. DFT took a few steps in 10 trials, and went on to relax 3. The search was for the whole molecule, and didn't look for its reactions, whose products may lie much lower. Starts were put in contact, so a barrier may lie between the gas and a structure here.", "known_errors": "Against 25 measured energies of small molecules on bare MgO, TiO₂ and ZnO, r²SCAN+rVV10 passed our check. It missed them by 0.12 eV on average (20% of their mean), always binding too strongly, and changes between like cases by 0.08 eV (23%). The other methods' errors in the energies were 9% in rev-vdW-DF2, 17% in RPBE-D3, 24% in HSE06-D3 and 19% in ωB97M-V. In 76 adsorptions of molecules on silicon and, less often, its oxide and nitride, mostly weak ones, the mean differences from our values corrected to CCSD(T) were 8% (0.05 eV) for r²SCAN+rVV10, 10% for rev-vdW-DF2, 12% for ωB97M-V, 15% for RPBE-D3 and 17% for HSE06-D3. In 70 random cases, two searches that were at least as thorough as this one differed by over 0.05 eV in five (by up to 1.2 eV, or about 50%), and in a sixth only one of them found a minimum with the molecule whole. So a lower structure is missed in a few per cent or more. In 25 cases, 1.3 to 2 times the area moved the energy by 0.02 eV on average (1%), and 0.19 at most. In 27 cases on nine crystalline faces, a slab half as thick again moved it by 0.01 eV on average (1%) and 0.08 at most, but on rutile TiO₂(110) the thickness moved it by up to 0.3 eV (12%).", "adsorption_energy_eV": {"r²SCAN+rVV10": -1.57, "rev-vdW-DF2": -1.4, "RPBE-D3": -1.47, "HSE06-D3": -1.63, "ωB97M-V": -1.59}, "agreement": "The 5 functionals agree on the sign. They span 0.23 eV, or 15% of r²SCAN+rVV10's value.", "log10_of_the_desorption_rate_per_s": {"about": "Only an estimate, which takes the binding energy for the barrier. Its prefactor of 1e16 per second is assumed, and could be off by two or three powers of ten. Each 0.1 eV of error in the energy is about another, and r²SCAN+rVV10 mostly binds too strongly, so the true rate is probably higher, and may lie outside the range. A reaction may come first.", "150 °C": {"r²SCAN+rVV10": -3, "range_over_the_functionals": [-3, -1]}, "300 °C": {"r²SCAN+rVV10": 2, "range_over_the_functionals": [2, 4]}}, "in_r²SCAN+rVV10": {"geometry": {"about": "A bond here is a distance within 0.4 Å of the sum of two covalent radii, or 0.3 Å with H.", "binding": "Its N is bonded to 1 Ti of the surface. It donates 1 hydrogen bond.", "bonds_to_the_surface": {"adsorbate N (which had bonds to 1 C and 2 H) to surface Ti (which had bonds to 5 O)": {"ang": [2.28], "bond_index_ICOBI": [0.35]}}, "hydrogen_bonds_ang": [{"adsorbate N–H···O": 2.29}], "height_of_its_lowest_N_over_the_outermost_O_ang": 1.28, "its_most_changed_bonds_free_and_adsorbed_ang": {"C–N": [[1.473, 1.495]]}, "angles_free_and_adsorbed_deg": {"at its bonded N": [[106.1, 109.6, 109.6], [103.9, 108.3, 108.4]]}, "largest_move_in_the_slab_but_for_H_ang": {"Ti": 0.19}, "shortest_distance_to_its_periodic_images_ang": 7.02}, "parts_of_the_energy_eV": {"straining_the_slab": 0.29, "straining_the_adsorbate": 0.03, "joining_the_two_in_those_shapes": -1.89}, "rVV10's_term_within_the_whole_eV": -0.34, "bader_charges_e": {"net_on_the_adsorbate's_atoms": 0.12, "at_its_closest_bonds_before_and_after": {"adsorbate N (which had bonds to 1 C and 2 H)": [-1.03, -1.11], "surface Ti (which had bonds to 5 O)": [2.29, 2.33]}}, "dipole_of_the_free_adsorbate_debye": 1.21, "shift_of_the_vacuum_level_on_adsorption_eV": -0.81, "structure": {"about": "In Å, from the slab's nearest atom, with z along the outward normal.", "cell_ang": [[11.325, 0.0, 0.0], [0.0, 10.247, 0.0], [0.0, 0.0, 34.0]], "adsorbate": ["C -1.04 0.40 3.56", "C 0.15 -0.52 3.33", "C 1.47 0.25 3.35", "C 0.17 -1.64 4.37", "N 0.01 -1.14 1.97", "H -1.08 1.19 2.81", "H -1.98 -0.17 3.51", "H -0.97 0.85 4.55", "H 1.61 0.70 4.34", "H 2.31 -0.42 3.16", "H 1.48 1.04 2.61", "H -0.75 -2.22 4.34", "H 0.28 -1.22 5.37", "H 1.01 -2.32 4.20", "H 0.74 -1.84 1.85", "H -0.85 -1.69 1.96"], "nearest_atoms_of_the_slab": ["Ti 0.00 0.00 0.00", "O 1.85 -3.45 0.66", "O 0.00 1.67 0.75", "O -1.86 -3.45 0.66", "O -1.92 -0.47 0.02", "O 1.91 -0.47 0.01", "O 0.00 -1.89 -0.78", "Ti 1.89 -2.29 -0.79", "Ti -1.89 -2.29 -0.79", "O 3.76 1.63 0.69", "O -3.77 1.63 0.69", "Ti 3.79 0.04 -0.19"]}}, "orbital_levels_from_the_vacuum_eV": {"about": "A thin slab's edges differ from a thick crystal's, and may be those of either face. An empty level within 1.2 eV of the vacuum is left out.", "r²SCAN+rVV10": {"clean_slab_over_the_whole_zone": {"highest_filled": -7.73, "lowest_empty": -4.96}, "free_adsorbate": {"highest_filled": -5.71}, "clean_slab_on_the_mesh": {"highest_filled": -7.85, "lowest_empty": -4.96}, "with_the_adsorbate_on_the_mesh": {"highest_filled": -7.03, "lowest_empty": -4.16, "shares_of_those_on_the_adsorbate": [0.12, 0.0]}}, "HSE06": {"clean_slab_over_the_whole_zone": {"highest_filled": -8.46, "lowest_empty": -4.55}, "free_adsorbate": {"highest_filled": -6.51}, "clean_slab_on_the_mesh": {"highest_filled": -8.58, "lowest_empty": -4.55}, "with_the_adsorbate_on_the_mesh": {"highest_filled": -7.75, "lowest_empty": -3.75, "shares_of_those_on_the_adsorbate": [0.17, 0.0]}}}, "runs_below": "They are those on the slab with its adsorbate, and any that ran out of memory. The references' had like inputs, and are left out with their warnings. The first steps were stopped after six on purpose, which the DFT code can call a failure.", "run_times": ["relaxations with a learned potential, and not DFT (160 atoms): 36 s on one shared H100.", "search for poses with the learned potential PET-MAD-S 1.6.0 and D3 (160 atoms): 1,828 s on 16 vCPUs (AMD EPYC).", "r²SCAN+rVV10 first steps from several poses in the DFT code, 3 runs (160 atoms): 204 to 512 s each on 8 vCPUs (AMD EPYC).", "r²SCAN+rVV10 relaxation, 3 runs (160 atoms): 136 to 424 s each on 8 vCPUs (AMD EPYC).", "r²SCAN+rVV10 single point (160 atoms): 770 s on 8 vCPUs (Intel Xeon).", "rev-vdW-DF2 and RPBE single points (160 atoms): 56 s on 8 vCPUs (AMD EPYC).", "HSE06 single point (160 atoms): 689 s on 8 vCPUs (AMD EPYC).", "run in the DFT code that needed more memory: 994 s on 8 vCPUs (AMD EPYC).", "ωB97M-V single point (160 atoms): 1,892 s on 16 vCPUs (Intel Xeon)."]}